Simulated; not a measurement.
{"formula": "LiGeBO4", "space_group": "I-4", "property": "point defect", "of": {"defect": "N on O's site"}, "method": {"name": "HSE06 supercell at one k-point, with the atoms held where r²SCAN left them after a search in PBEsol, and corrected for its size", "program": "VASP 6.6.1, with our DFT code for the band gap and the permittivities, and pydefect 0.10.1 for the correction"}, "notes": ["Charges from +3 to −1 were calculated, in a supercell of 91 atoms whose images lie 10.1 Å apart. There, at one mean-value k-point, away from Γ, VASP relaxed 16 defect structures with PBEsol, and then, with r²SCAN, the best at each charge that the defect held. A relaxation stops, often at its first step in the second functional, once it is predicted to gain under 4 meV more in the first or 8 meV in the second, and that gain is counted. One that runs out of steps may have up to 50 meV left. The size correction (after Kumagai and Oba) uses a static permittivity of 6.0 to 6.9 by axis.", "Only the nearest neighbours are listed, so longer bonds may be left out.", "The remaining notes are on the crystal's structure and ground state.", "The gap in r²SCAN is typically 20 to 30% too narrow, by our tests."], "caution": "Some of these results are doubtful; see the notes after them.", "values": {"host_band_gap_eV": 6.79, "stable_charges": [3, 2, 1, 0, -1], "transition_levels": [{"charges": "+3/+2", "above_valence_band_eV": 0.34, "below_conduction_band_eV": 6.44}, {"charges": "+2/+1", "above_valence_band_eV": 0.83, "below_conduction_band_eV": 5.96}, {"charges": "+1/0", "above_valence_band_eV": 1.54, "below_conduction_band_eV": 5.24}, {"charges": "0/-1", "above_valence_band_eV": 3.52, "below_conduction_band_eV": 3.26}]}, "structure": {"cell": {"a": 4.496, "c": 6.909}, "sites": [["Li", "2a", 0, 0, 0], ["Ge", "2b", 0, 0, 0.5], ["B", "2c", 0, 0.5, 0.25], ["O", "8g", 0.1706, 0.287, 0.3679]], "relaxed_in": "r²SCAN", "starting_structure": "a measured one from the Crystallography Open Database"}, "ground_state": {"method": "r²SCAN", "program": "our DFT code", "energy_above_hull_meV_per_atom": 0, "magnetic_order": "none"}, "notes_on_the_results": {"notes": ["VASP then ran HSE06 on five of the defect's structures and on the perfect cell, with the atoms held. Those are the states that were stable in r²SCAN or might become so, and the hybrid hasn't tested any other charge. The valence-band top is the perfect cell's highest level, moved by r²SCAN's step from its k-point to the true top, and the gap of 6.8 eV is HSE06's by our DFT code.", "As the Fermi level rises through the gap, the defect's charge goes from +3 to +2, then +1, then 0, then −1. (+3/+2) lies 0.34 eV above the valence-band top and 6.44 eV below the conduction-band bottom. (+2/+1) lies 0.83 eV above the valence-band top and 5.96 eV below the conduction-band bottom. (+1/0) lies 1.54 eV above the valence-band top and 5.24 eV below the conduction-band bottom. (0/−1) lies 3.52 eV above the valence-band top and 3.26 eV below the conduction-band bottom.", "Counting from the valence-band top, the study from r²SCAN's energies, in the same gap, has (+3/+2) at 0.30 eV; (+2/+1) at 0.84 eV; (+1/0) at 1.38 eV; (0/−1) at 3.53 eV.", "At a charge of −1, it has 1 B at 1.46 Å, 1 Ge at 1.76 Å and 1 Li at 1.95 Å, where O had 1 B at 1.47 Å, 1 Ge at 1.76 Å and 1 Li at 1.99 Å. At a charge of 0, with one unpaired electron and 80% of the atoms' spin on one N, it has 1 B at 1.51 Å, 1 Ge at 1.83 Å and 1 Li at 1.99 Å, where O had 1 B at 1.47 Å, 1 Ge at 1.76 Å and 1 Li at 1.99 Å. At a charge of +1, it has 1 B at 1.49 Å, 1 O at 1.57 Å, 1 Ge at 1.91 Å and 1 Li at 2.04 Å, where O had 1 B at 1.47 Å, 1 Ge at 1.76 Å and 1 Li at 1.99 Å, and lies 0.5 Å off the site. At a charge of +2, with one unpaired electron and 87% of the atoms' spin on one N and one O, it has 1 O at 1.34 Å and 1 B at 1.49 Å, where O had 1 B at 1.47 Å, 1 Ge at 1.76 Å and 1 Li at 1.99 Å (of which 1 Li is now 3.76 Å away and 1 Ge is now 2.00 Å away), and lies 1.2 Å off the site. At a charge of +3, it has 1 O at 1.22 Å and 1 B at 1.54 Å, where O had 1 B at 1.47 Å, 1 Ge at 1.76 Å and 1 Li at 1.99 Å (of which 1 Li is now 3.85 Å away and 1 Ge is now 2.07 Å away), and lies 1.2 Å off the site, and one Ge atom has moved 0.9 Å away from the defect's site.", "At a charge of +3, HSE06 leaves a force of 1.3 eV/Å, net of any in the perfect cell, on an atom, so that state might gain up to some tenths of an eV by relaxing.", "In the study in r²SCAN, the last hole at a charge of +3 and +2 is bound hardly more deeply, if at all, than one that traps itself in the perfect crystal, which gains 1.03 eV with its self-interaction avoided. So it may belong or pass to the host, and those charges may not be stable. HSE06 often makes so wide a gap too narrow, by a few tenths of an eV or, in the widest, by over 2 eV, so levels may lie further from one edge or both than is given, and one just inside the true gap may be missed."], "on_the_method": {"known_error": "Only two deep acceptors' levels were checked, which were 0.06 and 0.13 eV deeper than measured."}}, "run_times": {"this_property": ["Our DFT code, r²SCAN single point (7 atoms, 5×5×5 k-mesh): 3 s on 4 vCPUs (AMD EPYC 9R45).", "Our DFT code, HSE06 single point with band energies (7 atoms, 75 k-points, bands at 3 k-points): 15 s on 16 vCPUs (AMD EPYC).", "Our DFT code, r²SCAN single point with band energies (7 atoms, 245 k-points, bands at 4 k-points): 6 s on 4 vCPUs (AMD EPYC).", "Our DFT code, r²SCAN DFPT Γ-point phonons, permittivity and Born charges with their ground state (7 atoms, 5×5×5 k-mesh, further k-points of its own for the field's response): 13 s on 4 vCPUs (AMD EPYC 9R45).", "pydefect, finite-size charge corrections, 21 runs: 2 s each on 4 vCPUs (Intel Xeon), summing to 42 s.", "Its runs, timed or not, include those on the perfect crystal, and the semilocal search for the defect's structures."]}}